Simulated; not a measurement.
{"formula": "MnRhZn2", "space_group": "I4/mmm", "property": "orbital make-up of the electronic states", "method": {"name": "r²SCAN, with Löwdin's projections of the states", "program": "our DFT code", "known_error": "In our tests on 61 crystals, our DFT code and VASP agreed within 0.05 eV on a centre and 1 point on a share nine times in ten, but another choice of orbitals often changes a share by 10 to 60% of itself, and typically moves a centre by 0.1 eV, or by 0.3 for an early metal's d and 0.7 for a metal's p."}, "notes": ["Our DFT code projects the states on free atoms' orbitals, made orthogonal by Löwdin's method, and our own script averages over energy, so counts and shares are approximate.", "A shell's centre is the mean energy of the middle 80% of its filled states, over all its element's atoms, and its marks are the means around their 10% and 90% points. Its count includes its share of the bonds, so a formally empty shell has one too.", "In our tests against measurement (in arXiv:1505.05245 and arXiv:2007.11150), r²SCAN put the d states of Zn and Cd 1.6 to 3.2 eV too high.", "Energies are from the Fermi level, and states are counted down to −12 eV, or −17 for Zn 3d. A shell may have gaps between its marks, so its centre is a mean and needn't be a level. Weight in a distant band can pull a mark far out, and the centre too.", "Densities of states are of both spins, and are converged to about 5%, except beside narrow peaks and in dips. Those at the Fermi level are averaged over about 0.1 eV, so beside a steep edge they take in its tail.", "The remaining notes are on the crystal's structure and ground state.", "r²SCAN can give a metal moments that are too large, or that the real one lacks, and can choose the wrong order."], "caution": "Some of these results are doubtful; see the notes after them.", "structure": {"cell": {"a": 3.809, "c": 7.57}, "sites": [["Mn", "2a", 0, 0, 0], ["Rh", "2b", 0, 0, 0.5], ["Zn", "4d", 0, 0.5, 0.25]], "relaxed_in": "r²SCAN", "starting_structure": "a calculated one from the Alexandria database"}, "values": {"filled_shells": {"Mn 3d": {"electrons_per_atom": 5.6, "centre_eV": -3.3, "lower_mark_eV": -5.0, "upper_mark_eV": -1.5}, "Rh 4d": {"electrons_per_atom": 8.7, "centre_eV": -2.55, "lower_mark_eV": -4.9, "upper_mark_eV": -1.1}, "Zn 3d": {"electrons_per_atom": 10.0, "centre_eV": -7.56, "lower_mark_eV": -8.0, "upper_mark_eV": -7.0}}, "states_at_the_fermi_level_per_eV_per_atom": 0.31, "mean_states_per_eV_per_atom_in_ranges_from_the_fermi_level": {"−1.5 to 0 eV": 0.46, "−0.3 to 0 eV": 0.33, "0 to 0.3 eV": 0.31, "0 to 1.5 eV": 0.54}, "shares_at_the_fermi_level_percent": {"Rh 4d": 30, "Mn 3d": 18, "Zn 3d": 1, "the rest": 51}, "states_at_the_fermi_level_per_eV_per_atom_of_its_element": {"Mn 3d": 0.22, "Rh 4d": 0.36, "Zn 3d": 0.008}}, "ground_state": {"method": "r²SCAN", "program": "our DFT code", "energy_above_hull_meV_per_atom": 0, "magnetic_order": "ferromagnetic"}, "notes_on_the_results": {"notes": ["Within 1.5 eV of the Fermi level the density of states, per eV and atom and averaged over about 0.1 eV, is highest (1.27) at +1.40 eV. Within 1.5 eV of the Fermi level it is lowest (0.29) at +0.90 eV.", "The rest of the states lies in shells that aren't named, such as most elements' outer s, or in no orbital, as between the atoms. At the Fermi level it is so large that the named shells are a poor description. Most metals' empty p shells aren't projected on, so their neighbours' counts and shares take in part of that weight."]}, "run_times": {"this_property": ["Our DFT code, r²SCAN single point with density of states (4 atoms, 10×10×10 k-mesh, 19×19×19 k-mesh for the density of states, spin-polarised): 18 s on 16 vCPUs (AMD EPYC)."]}}